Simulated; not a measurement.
{"formula": "NaFe2(SO3)2(OH)·H2O", "space_group": "P-1", "property": "magnetic ground state among collinear orders", "method": {"name": "r²SCAN+U+rVV10 (U = 2.5 eV on Fe)", "program": "dft", "known_error": "On oxides and halides with a U in our tests, it told rightly whether a magnet has a net moment or is an antiferromagnet in 158 of 184, missed measured ordered moments by 0.3 μB on average, and gave an order to 10 of 11 that really have none. Its competing phases and elements may have used one too. Put on one zero, their energies agreed within 0.13 meV per atom in nine of ten, but about one magnetic run in fifty ended in another state."}, "notes": ["The moments are spins alone, and a site's is that within a sphere whose radius is about 0.4 of its atom's shortest bond.", "A label such as Fe1 counts that element's sites, in the structure's order.", "In our tests on oxides, the gap in r²SCAN with a U missed measured ones by 0.5 eV on average, and was about as often too wide as too narrow."], "caution": "Some of these results are doubtful; see the notes after them.", "values": {"magnetic_order": "ferrimagnetic", "kind_of_order_is_decided_in_this_method": true, "net_moment_μB_per_formula_unit": 0.0, "site_moments_μB": {"Fe1": 3.43, "Fe2": 3.47, "Fe3": -3.46, "O4": 0.04, "O8": -0.04}, "list_of_orders": [{"order": "spins opposed in none of the Fe1–Fe2 pairs at 3.15 Å, none of the Fe3–Fe3 pairs at 3.27 Å, all of the Fe1–Fe3 pairs at 3.62 Å and all of the Fe3–Fe3 pairs at 5.66 Å", "energy_meV_per_magnetic_atom": -10.1}, {"order": "the ground state's order (spins opposed in none of the Fe1–Fe2 pairs at 3.15 Å, none of the Fe3–Fe3 pairs at 3.27 Å, all of the Fe1–Fe3 pairs at 3.62 Å and none of the Fe3–Fe3 pairs at 5.66 Å)", "energy_meV_per_magnetic_atom": -10.0}, {"order": "spins opposed in none of the Fe1–Fe2 pairs at 3.15 Å, all of the Fe3–Fe3 pairs at 3.27 Å, all of the Fe1–Fe3 pairs at 3.62 Å and all of the Fe3–Fe3 pairs at 5.66 Å", "energy_meV_per_magnetic_atom": -9.7}, {"order": "spins opposed in all of the Fe1–Fe2 pairs at 3.15 Å, none of the Fe3–Fe3 pairs at 3.27 Å, all of the Fe1–Fe3 pairs at 3.62 Å and all of the Fe3–Fe3 pairs at 5.66 Å", "energy_meV_per_magnetic_atom": -6.0}, {"order": "parallel spins", "energy_meV_per_magnetic_atom": 0}]}, "structure": {"cell": {"a": 6.304, "b": 7.754, "c": 8.967, "alpha": 101.59, "beta": 109.39, "gamma": 111.32}, "sites": [["Na", "2i", 0.0756, 0.1849, 0.4177], ["Fe", "1a", 0, 0, 0], ["Fe", "1d", 0.5, 0, 0], ["Fe", "2i", 0.3156, 0.8302, 0.309], ["H", "2i", 0.0574, 0.5567, 0.7694], ["H", "2i", 0.1056, 0.7124, 0.9924], ["H", "2i", 0.1948, 0.4449, 0.233], ["S", "2i", 0.2563, 0.2546, 0.8005], ["S", "2i", 0.4323, 0.6897, 0.6474], ["O", "2i", 0.0118, 0.8373, 0.3482], ["O", "2i", 0.0831, 0.5063, 0.2026], ["O", "2i", 0.2032, 0.8518, 0.0683], ["O", "2i", 0.2351, 0.0771, 0.8624], ["O", "2i", 0.2907, 0.2571, 0.2421], ["O", "2i", 0.3208, 0.7345, 0.7694], ["O", "2i", 0.4166, 0.2591, 0.7055], ["O", "2i", 0.4592, 0.8535, 0.5706]], "relaxed_in": "r²SCAN+U+rVV10 (U = 2.5 eV on Fe)", "starting_structure": "a calculated one from the Materials Project"}, "ground_state": {"method": "r²SCAN+U+rVV10", "program": "dft", "energy_above_hull_meV_per_atom": 73}, "notes_on_the_results": {"notes": ["By their coarse meshes of k-points, the list's energies can be several meV off.", "One compound that might be among its lowest competing phases, Fe₇S₈ (from the Materials Project, space group P3_121, with 45 atoms in its primitive cell), went uncalculated, so the energy above the hull may be too low.", "Its opposed Fe moments are equal, as in an antiferromagnet, and it counts as ferrimagnetic only because no symmetry relates their sites. Spins are parallel out to 3.27 Å, and opposed in all of the Fe1–Fe3 pairs at 3.62 Å and in all of the Fe2–Fe3 pairs at 3.64 Å.", "No state is clearly lower than this one, of those found from 21 collinear starts. The list's distances and energies, per Fe, are from rougher runs with fewer k-points, on the structure relaxed from parallel spins. With the two compared states relaxed and with the full k-points, this state lies 10.2 meV per Fe below parallel spins. The list leaves out further states, from −9.7 up.", "The electrons with a U may settle in several states, and this is the lowest that a search found in this cell."]}}